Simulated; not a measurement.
{"subject": "Diffusion of one Ta adatom on Cu(100) under 3% of biaxial tension", "series": ["Adatoms on Cu(100) under 3% of biaxial tension, in which the adatom changes", "Ta adatoms on Cu(100), under strain, in which the biaxial strain changes"], "substrate": "The cell has Cu₈₀ and one adatom, in 10.37 × 10.37 Å at 90°, and is 22.6 Å high. It was cut from the fcc crystal (a = 3.561 Å in r²SCAN+rVV10), with close-packed rows along x, and its lowest 32 atoms are held. The clean slab was relaxed in each semilocal method, also from one random shake, which found nothing lower by over 0.02 eV. No other reconstruction was tried, whatever the real face does.", "method": {"r²SCAN+rVV10": "Plane-wave PAW in the DFT code, with a cutoff of 450 eV (the middle of a smooth one), 3 × 3 k-points centred on Γ, Gaussian smearing of 0.15 eV extrapolated to zero, and a dipole correction. Spin is collinear, with a free moment. Each site and saddle is converged to 0.03 eV/Å on DFT's own forces, and each saddle's DFT curvature along its path is negative or nearly zero, unless a doubt says otherwise. Forces had an SCF tolerance of 1e-6 eV an atom, which is looser than the default. Each energy had the default, and the program's search for lower electronic states.", "PBEsol": "Converged in the same way at its own lattice constant (+0.1%), with a cutoff of 420 eV. Its points began at r²SCAN+rVV10's, and it had no search of its own for other sites or paths.", "RPBE": "Converged in the same way at its own lattice constant (+3.2%), with a cutoff of 420 eV. Its points began at r²SCAN+rVV10's, and it had no search of its own for other sites or paths.", "search": "The learned potential PET-MAD-S v1.6.0, corrected to this case's 14 r²SCAN+rVV10 points, proposed the structures. From 5 unlike places it found 1 site and traced 1 path between sites, and 2 exchanges with one surface atom, of which DFT followed the lowest if it came within about 0.6 eV of the hops. Every energy here is DFT's, but which sites a saddle joins, and the stability of each point in other directions, rest on that corrected potential.", "left_out": "The energies have no zero-point or thermal part, and no spin–orbit coupling. The cell is neutral, and the surface has no defects but those named."}, "known_errors": ["No measurement on a strained, capped, alloyed or partly covered metal was compared. Against 87 measured barriers on flat faces, mostly of metals, r²SCAN+rVV10's median error is 26% (0.08 eV), more often too high than too low, which misses our mark of 20%. Between cases that share an adatom or a substrate and differ by over 0.1 eV, it has the right order in 169 of 186 pairs, with a mean error of 47% of the mean difference. The measurements have errors too, and those of different laboratories sometimes differ severalfold. On the 67 that all three have, the median errors are 25% in r²SCAN+rVV10, 26% in PBEsol and 19% in RPBE.", "Against 26 measured adsorption energies of metal atoms, nearly all on metals, r²SCAN+rVV10's median error is 26% (0.53 eV; always guessing the measured median gives 15%), and it binds too strongly in 21. That misses our mark of 10%.", "A harder search from other starts, begun on another potential, was made for 24 random cases of this sort. It changed none of 31 barriers by over 0.03 eV, and 2 more had a value in only one of the searches. Rearranged structures are only met by chance, and it met one over 0.1 eV below the usual search's lowest in 1 of those cases. In one its lowest site was 1.6 eV (20%) higher.", "In 15 random cases on flat metals, two more layers with a finer k-mesh and more vacuum changed barriers by a mean of 0.01 eV (2% of their mean size) and at most 0.03 eV, and adsorption energies by a mean of 0.04 eV (1% or less of their mean size) and at most 0.14 eV. In 1 case the larger cell gave no barrier. In one more the two cells' lowest sites were unlike structures, 2.8 eV apart.", "In 11 random cases on flat metals, a wider cell changed barriers by a mean of 0.01 eV (3% of their mean size) and at most 0.07 eV, and adsorption energies by a mean of 0.04 eV (1% of their mean size) and at most 0.11 eV. In one more the two cells' lowest sites were unlike structures, 1.1 eV apart."], "meanings": "An adsorption energy is from the clean slab and the free atom, and is negative where the atom binds. A barrier for hopping is the highest saddle on the lowest route that was found from the adatom's lowest site to a copy of it, less that site's energy. A structure counts as rearranged, and not as a site, if an atom of the slab has left its place, or if the adatom lies over 2 Å below where it would touch the slab from above (by covalent radii). In an exchange the adatom takes a surface atom's place, and that atom becomes the adatom. Its barrier also counts from the lowest site.", "doubts": ["Some of these results are doubtful; see the notes after them."], "energies_eV": {"barrier for hopping, in the easiest direction": {"r²SCAN+rVV10": 0.706, "PBEsol": 0.821, "RPBE": 0.694}, "barrier for exchange with a surface atom": {"r²SCAN+rVV10": 0.232, "PBEsol": 0.218, "RPBE": 0.14}, "adsorption energy": {"r²SCAN+rVV10": -4.697, "PBEsol": -5.41, "RPBE": -3.955}, "energy after an exchange, from the adatom's lowest site": {"r²SCAN+rVV10": -1.483}, "adsorption energy in the rearranged structure": {"r²SCAN+rVV10": -6.18}}, "agreement_between_methods": ["The barrier for hopping spans 0.127 eV among these 3 methods, or 17% of their mean size.", "The adsorption energy spans 1.455 eV among these 3 methods, or 31% of their mean size.", "Of the easiest hop and exchange, exchange is lower in r²SCAN+rVV10, PBEsol and RPBE.", "They agree on the sign of each energy that more than one of them gives."], "rates_per_second": {"about": "At 25, 100, 250 and 400 °C, for crossing one copy of that saddle from the site that its barrier counts from, by transition-state theory with no tunnelling or recrossing. Every method takes r²SCAN+rVV10's prefactors, which treat the adatom alone, on a held slab, as a quantum harmonic oscillator. The prefactors haven't been checked against measurements, and an error of 0.1 eV in a barrier changes a rate 49-fold at 25 °C and 5.6-fold at 400 °C.", "hopping, in the easiest direction": {"prefactor": "2.4e12, 2.4e12, 2.4e12, 2.4e12 (from vibrations of 3.2, 3.2 and 3.4 THz at the site, and 3.8 and 3.8 THz across the saddle)", "r²SCAN+rVV10": "2.8e0, 6.9e2, 3.7e5, 1.2e7", "PBEsol": "3.1e-2, 1.9e1, 2.9e4, 1.7e6", "RPBE": "4.4e0, 1.0e3, 4.9e5, 1.5e7", "fastest_over_slowest": "1.4e2, 52, 17, 8.9"}, "exchange with a surface atom": {"prefactor": "2.4e12, 2.4e12, 2.4e12, 2.4e12 (assumed to be that for hopping in the easiest direction, so these rates may be tenfold off or more)", "note": "The barrier is under 3 kT from 400 °C in RPBE. The motion is then no longer by separate hops, and the rate is only a scale.", "r²SCAN+rVV10": "2.8e8, 1.7e9, 1.4e10, 4.3e10", "PBEsol": "4.9e8, 2.7e9, 1.9e10, 5.5e10", "RPBE": "1.0e10, 3.0e10, 1.1e11, 2.1e11", "fastest_over_slowest": "36, 17, 7.7, 4.9"}}, "routes_in_r²SCAN+rVV10": {"barrier for hopping, in the easiest direction": "Routes of this height span the whole plane. On the corrected potential one of them has 1 move, of 2.6 Å, and advances by (2.6, 0.0) Å.", "barrier for exchange with a surface atom": "On the corrected potential the Cu atom that is pushed out ends 3.8 Å from where the adatom was."}, "sites_and_saddles_in_r²SCAN+rVV10": {"lowest site": {"place": "a fourfold hollow", "nearest_neighbours_A": "4 Cu at 2.44", "height_over_the_clean_slab's_outermost_atom_A": 1.43, "most_displaced_atom_of_the_slab": "Cu, by 0.17 Å", "adatom's_Bader_charge_e": 0.72, "adatom's_Hirshfeld_moment_muB": 1.23, "cell's_moment_muB": 1.42, "change_in_the_work_function_eV": -0.45, "atoms_around_the_adatom_A": "Ta 0.00 0.00 0.00; Cu 1.42 -1.42 -1.40; Cu -1.42 -1.42 -1.40; Cu 1.42 1.42 -1.40; Cu -1.42 1.42 -1.40; Cu 0.00 0.00 -2.95; Cu 0.00 2.60 -3.08; Cu 2.60 0.00 -3.08; Cu -2.60 0.00 -3.08; Cu 0.00 -2.60 -3.08"}, "saddle of the hop": {"energy_over_the_lowest_site_eV": 0.706, "place": "a bridge", "nearest_neighbours_A": "2 Cu at 2.31", "height_over_the_clean_slab's_outermost_atom_A": 1.42, "most_displaced_atom_of_the_slab": "Cu, by 0.41 Å", "adatom's_Bader_charge_e": 0.73, "adatom's_Hirshfeld_moment_muB": 1.52, "cell's_moment_muB": 1.84, "change_in_the_work_function_eV": -0.42, "adatom's_rough_share_of_the_motion_along_the_path": 0.94, "atoms_around_the_adatom_A": "Ta 0.00 0.00 0.00; Cu 0.00 1.66 -1.61; Cu 0.00 -1.67 -1.61; Cu -2.44 1.27 -1.29; Cu -2.44 -1.28 -1.29; Cu 2.44 1.27 -1.29; Cu 2.44 -1.28 -1.29; Cu -1.27 0.00 -3.05; Cu 1.27 0.00 -3.05"}, "saddle of the exchange": {"energy_over_the_lowest_site_eV": 0.232, "nearest_neighbours_A": "3 Cu at 2.40, 1 Cu at 2.55, 1 Cu at 2.60", "height_over_the_clean_slab's_outermost_atom_A": 1.02, "most_displaced_atom_of_the_slab": "Cu, by 1.07 Å, with its neighbours 2 Cu at 2.29, 1 Cu at 2.35, 1 Ta at 2.40 Å", "adatom's_Bader_charge_e": 0.85, "adatom's_Hirshfeld_moment_muB": 0.78, "cell's_moment_muB": 1.03, "change_in_the_work_function_eV": -0.18, "adatom's_rough_share_of_the_motion_along_the_path": 0.33, "atoms_around_the_adatom_A": "Ta 0.00 0.00 0.00; Cu 1.88 -1.10 -1.00; Cu -1.10 1.88 -1.00; Cu -1.65 -1.65 -0.56; Cu 1.67 1.67 -0.96; Cu 0.32 0.32 -2.57; Cu 0.25 -2.21 -2.52; Cu -2.21 0.25 -2.52; Cu 2.93 0.35 -2.69; Cu 0.34 2.93 -2.69; Cu -0.89 -3.77 -0.97; Cu -3.77 -0.89 -0.97; Cu 1.65 -3.58 -1.02; Cu -3.58 1.65 -1.02"}, "end of the exchange": {"energy_over_the_lowest_site_eV": -1.483, "nearest_neighbours_A": "1 Cu at 2.50, 1 Cu at 2.59, 2 Cu at 2.60, 2 Cu at 2.62, 1 Cu at 2.63, 2 Cu at 2.68", "height_over_the_clean_slab's_outermost_atom_A": 0.19, "most_displaced_atom_of_the_slab": "Cu, by 2.57 Å, with its neighbours 1 Cu at 2.40, 2 Cu at 2.45, 1 Ta at 2.50 Å", "place": "in the place of the atom that it pushed out", "adatom's_Bader_charge_e": 1.11, "adatom's_Hirshfeld_moment_muB": 0.0, "change_in_the_work_function_eV": -0.1, "atoms_around_the_adatom_A": "Ta 0.00 0.00 0.00; Cu -1.43 -1.43 1.46; Cu 1.26 1.26 -1.88; Cu -1.35 1.25 -1.84; Cu 1.25 -1.35 -1.84; Cu 2.61 -0.05 -0.20; Cu -0.05 2.61 -0.20; Cu -1.33 -1.33 -1.83; Cu -2.68 -0.04 -0.11; Cu -0.04 -2.68 -0.12; Cu 2.50 2.50 -0.17; Cu -0.04 -0.04 -3.55; Cu -2.61 2.53 -0.16; Cu 2.53 -2.61 -0.16; Cu -2.67 -2.67 -0.18"}}, "clean_surface": {"work_function_eV": {"r²SCAN+rVV10": 4.54, "PBEsol": 4.58, "RPBE": 4.27}, "top_layer's_d_band_centre_from_the_Fermi_level_eV": {"r²SCAN+rVV10": {"Cu": -2.43}}}, "free_atom": {"moment_muB": {"r²SCAN+rVV10": 3.0, "PBEsol": 3.0, "RPBE": 3.0}}, "notes_on_the_results": {"doubts": ["The search met a structure in which the atom has gone beneath the surface, or displaced or reacted with its atoms, and which is 1.48 eV lower in r²SCAN+rVV10. So any barriers are those of a metastable adatom. In r²SCAN+rVV10 that structure is the exchange's end.", "The methods give the adatom unlike spins at its lowest site, with 1.2 μB in r²SCAN+rVV10, 0.0 μB in PBEsol and 0.0 μB in RPBE."]}, "run_times": ["r²SCAN+rVV10 relaxation of a bulk metal in the DFT code (1 atoms): 8 s on 8 vCPUs (AMD EPYC).", "r²SCAN+rVV10 relaxation of a clean slab (80 atoms): 387 s on 16 vCPUs (AMD EPYC).", "search for sites and paths on the learned potential PET-MAD-S v1.6.0 (81 atoms): 228 s on 8 vCPUs (AMD EPYC).", "r²SCAN+rVV10 single points that steer the search in the DFT code, 3 runs (81 atoms): 18 to 22 s each on one H100.", "search for sites and paths on the learned potential PET-MAD-S v1.6.0, corrected to the DFT points so far, 3 runs (81 atoms): 151 to 223 s each on 8 vCPUs (AMD EPYC, Intel Xeon).", "r²SCAN+rVV10 points that settle a minimum, and its search for lower states, in the DFT code, 2 runs (81 atoms): 57 to 58 s each on one H100.", "r²SCAN+rVV10 points that settle a saddle, and its search for lower states, in the DFT code, 2 runs (81 atoms): 51 to 60 s each on one H100.", "r²SCAN+rVV10 single point of a clean slab, with the search for lower states, in the DFT code (80 atoms): 411 s on 16 vCPUs (AMD EPYC).", "r²SCAN+rVV10 states of a free atom in the DFT code (1 atoms): 49 s on 8 vCPUs (AMD EPYC).", "r²SCAN+rVV10 single points for the adatom's vibrations in the DFT code, 2 runs (81 atoms): 38 to 50 s each on one H100.", "PBEsol relaxation of a bulk metal in the DFT code (1 atoms): 7 s on 8 vCPUs (AMD EPYC).", "PBEsol relaxation of a clean slab, 2 runs (80 atoms): 22 to 308 s each on 16 vCPUs (AMD EPYC).", "PBEsol single point of a clean slab, with the search for lower states, in the DFT code (80 atoms): 300 s on 16 vCPUs (AMD EPYC).", "PBEsol states of a free atom in the DFT code (1 atoms): 16 s on 8 vCPUs (AMD EPYC).", "PBEsol points that settle a minimum, and its search for lower states, in the DFT code (81 atoms): 42 s on one H100.", "PBEsol points that settle a saddle, and its search for lower states, in the DFT code, 2 runs (81 atoms): 53 to 61 s each on one H100.", "RPBE relaxation of a bulk metal in the DFT code (1 atoms): 6 s on 8 vCPUs (AMD EPYC).", "RPBE relaxation of a clean slab, 2 runs (80 atoms): 18 to 238 s each on 16 vCPUs (AMD EPYC).", "RPBE single point of a clean slab, with the search for lower states, in the DFT code (80 atoms): 323 s on 16 vCPUs (AMD EPYC).", "RPBE states of a free atom in the DFT code (1 atoms): 17 s on 8 vCPUs (AMD EPYC).", "RPBE points that settle a minimum, and its search for lower states, in the DFT code (81 atoms): 69 s on one H100.", "RPBE points that settle a saddle, and its search for lower states, in the DFT code, 2 runs (81 atoms): 61 to 63 s each on one H100."]}